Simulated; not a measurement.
{"formula": "Rb3Ir2H9", "space_group": "P6_3/mmc", "property": "band gap", "method": {"name": "HSE06, without phonons or spin–orbit coupling, but for the values that name the coupling", "program": "dft", "known_error": "In our tests on nine compounds of Pd, Pt or Ir without moments, none an oxide, fluoride or chloride, HSE06 missed the measured gap by 0.3 eV on average, either way."}, "notes": ["If this gap lies between the filled and the empty d levels of Ir, excitations within that shell can absorb light far below it.", "The change that spin–orbit coupling makes to the gap is from HSE06 made self-consistent with it."], "structure": {"cell": {"a": 5.959, "c": 14.922}, "sites": [["Rb", "2b", 0, 0, 0.25], ["Rb", "4f", "1/3", "2/3", 0.0859], ["Ir", "4f", "1/3", "2/3", 0.6656], ["H", "6h", 0.5347, 0.0694, 0.25], ["H", "12k", 0.2152, 0.4304, 0.5952]], "relaxed_in": "r²SCAN", "starting_structure": "a calculated one from the Alexandria database"}, "values": {"band_gap_eV": 3.51, "gap_type": "indirect", "valence_top_at": "Γ", "conduction_bottom_at": "M", "least_direct_gap_eV": 3.56, "least_direct_gap_at": "M", "band_gap_with_spin_orbit_eV": 3.46, "least_direct_gap_with_spin_orbit_eV": 3.52}, "ground_state": {"method": "r²SCAN", "program": "dft", "energy_above_hull_meV_per_atom": 0, "band_gap_eV": 2.57, "band_gap_with_spin_orbit_eV": 2.51, "magnetic_order": "none"}, "run_times": {"this_property": ["HSE06 single point with band energies, 2 runs (28 atoms, bands at 2 k-points): 13 s (18 k-points) and 19 s (32 k-points) on 16 vCPUs.", "HSE06+SOC single point with band energies (28 atoms, 18 k-points, bands at 2 k-points): 86 s on 32 vCPUs (AMD EPYC).", "Together these used 54 vCPU-minutes."]}}